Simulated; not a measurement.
{"formula": "CdHPO3", "space_group": "R-3", "property": "effective masses", "method": {"name": "r²SCAN without spin–orbit coupling or phonons, as the bare bands' conductivity masses, averaged over each edge's carriers at 300 K", "program": "The DFT code and BoltzTraP2 26.3.1", "known_error": "We have no test on bands as narrow as its holes', whose masses depend strongly on the functional, and whose real carriers often hop as small polarons, while in our tests the electrons' masses of 12 semiconductors were 8% off HSE06's."}, "notes": ["A carrier's mass is the harmonic mean over directions.", "The distance to the next band is the least at one k-point, among the states within 0.1 eV of the edge.", "Coordinates of k are in the reciprocal axes of the conventional cell.", "The remaining notes are on the crystal's structure and ground state.", "The gap in r²SCAN is typically 20 to 30% too narrow, by our tests."], "values": {"electron_mass_mₑ": 0.52, "electron_masses_by_direction_mₑ": {"in the ab plane": 0.53, "along c": 0.49}, "electron_density_of_states_mass_mₑ": 0.51, "effective_density_of_conduction_states_at_300_K_per_cm3": 9.1e+18, "conduction_bottom_at": "Γ", "distance_to_the_next_conduction_band_eV": 1.8, "hole_mass_mₑ": 3.3, "hole_masses_by_direction_mₑ": {"in the ab plane": 3.2, "along c": 3.5}, "hole_density_of_states_mass_mₑ": 7.4, "effective_density_of_valence_states_at_300_K_per_cm3": 5.1e+20, "valence_top_at": "near k = (0.1, 0, 0.7)", "distance_to_the_next_valence_band_eV": 0.0}, "structure": {"cell": {"a": 13.575, "c": 8.393}, "sites": [["Cd", "18f", 0.0488, 0.271, 0.0937], ["H", "18f", 0.022, 0.9092, 0.3839], ["P", "18f", 0.0218, 0.1876, 0.7133], ["O", "18f", 0.0123, 0.732, 0.3636], ["O", "18f", 0.0322, 0.8527, 0.1221], ["O", "18f", 0.0888, 0.8488, 0.7203]], "relaxed_in": "r²SCAN", "starting_structure": "a measured one from the Crystallography Open Database"}, "ground_state": {"method": "r²SCAN", "program": "dft", "energy_above_hull_meV_per_atom": 0, "magnetic_order": "none"}, "run_times": {"this_property": ["r²SCAN single point with band energies, 5 runs (36 atoms, 3×3×3 k-mesh): from 12 s (bands at 23 k-points) to 40 s (bands at 320 k-points) on 16 vCPUs (AMD EPYC), summing to 2.6 min.", "r²SCAN single point with band energies (36 atoms, 3×3×3 k-mesh, bands at 1 k-point): 15 s on 4 vCPUs (AMD EPYC).", "BoltzTraP2, band interpolation and Boltzmann transport (36 atoms, 8 bands, 431 irreducible k-points): 4 s on 4 vCPUs (Intel Xeon).", "Together these used 44 vCPU-minutes."]}}